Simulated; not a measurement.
{"formula": "TlCdBr3", "space_group": "Pnma", "property": "refractive index and optical absorption", "method": {"name": "r²SCAN+rVV10 by independent particles, moved to HSE06's gap, without excitons, local fields, phonons or spin–orbit coupling", "program": "dft", "known_error": "In our tests on 54 crystals with direct gaps over 1.2 eV, it missed the refractive index measured below the gap by 3% on average, while Abbe numbers were about a quarter too high, and absorption near the edge was often only half the measured."}, "notes": ["If p, d or f levels of Tl form a band edge, spin–orbit coupling mixes them, which can brighten a weak or forbidden transition, though not one that parity forbids, and can shrink the spread between polarisations.", "The onsets share the error of HSE06's gap. In our tests on ten halides of Tl or Pb, HSE06 without spin–orbit coupling missed the measured gap by 0.3 eV on average, either way.", "In our tests on five halides of Tl or Pb, HSE06's gap with the coupling was 0.4 to 1.0 eV narrower than the measured one.", "Coordinates of k are in the reciprocal axes of the conventional cell.", "The remaining notes are on the crystal's structure and ground state.", "Without spin–orbit coupling, the gap in r²SCAN+rVV10 of a halide of Tl or Pb is typically about 10% too narrow.", "With spin–orbit coupling a gap in r²SCAN+rVV10 is usually too narrow, so it needn't be nearer the real one than the gap without."], "caution": "Some of these results are doubtful; see the notes after them.", "values": {"refractive_index_at_long_wavelengths": 2.15, "electronic_permittivity": 4.62, "refractive_index_at_589_nm": 2.23, "refractive_index_at_589_nm_by_polarisation": {"along a": 2.23, "along b": 2.23, "along c": 2.24}, "birefringence_at_long_wavelengths": 0.008, "birefringence_at_589_nm": 0.008, "abbe_number": 19, "onset_of_direct_absorption_at_1_per_μm_eV": 4.19, "onset_above_band_gap_eV": 0.6, "onset_of_direct_absorption_at_10_per_μm_eV": 4.34, "direct_absorption_at_589_nm_per_μm": 0, "efficiency_of_an_ideal_solar_cell_0.5_μm_thick_by_direct_absorption_percent": 0.2}, "structure": {"cell": {"a": 9.331, "b": 4.115, "c": 15.331}, "sites": [["Tl", "4c", 0.0666, 0.25, 0.1758], ["Cd", "4c", 0.3333, 0.25, 0.9431], ["Br", "4c", 0.2093, 0.25, 0.7856], ["Br", "4c", 0.3361, 0.25, 0.5067], ["Br", "4c", 0.4744, 0.25, 0.1056]], "relaxed_in": "r²SCAN+rVV10", "starting_structure": "a measured one from the Crystallography Open Database"}, "ground_state": {"method": "r²SCAN+rVV10", "program": "dft", "energy_above_hull_meV_per_atom": 0, "magnetic_order": "none"}, "notes_on_the_results": {"notes": ["Every transition is moved up by 0.48 eV, which makes the least direct gap 3.64 eV, as in HSE06. The band gap in HSE06 is 3.58 eV, and without phonons nothing is absorbed between the two.", "The transition across r²SCAN+rVV10's least direct gap, at the zone-boundary point k = (0, 0, 0.5), is weak: its Kane energy 2|p|²/m is 0.12 eV, as a mean over polarisations (0.28 along a, 0.00 along b and 0.07 along c). Several states lie at each end, and the Kane energy is summed over those at one end. The first transition at that point whose mean Kane energy is 1 eV or more lies 0.74 eV higher.", "Direct absorption that is under 1 per μm, but can still matter in a thick piece, begins at the least direct gap of 3.64 eV.", "Some polarisation reaches 1 per μm at 3.80 eV, and at 4.24 eV all of them do, a spread of 0.44 eV. By axis, it is first reached at 3.80 eV along a, 4.18 eV along b and 4.24 eV along c. In between, the strongest absorption falls back to 1.2 per μm, at 4.13 eV.", "Up to 11 eV, the mean ε₂, smoothed, has peaks of 7.6 at 6.4 eV and 4.1 at 9.5 eV.", "Spin–orbit coupling, which is left out, narrows the least direct gap by 0.09 eV, and may move the onsets by as much."]}, "run_times": {"this_property": ["HSE06 single point with band energies (20 atoms, 12 k-points, bands at 4 k-points): 29 s on 32 vCPUs (AMD EPYC).", "r²SCAN+rVV10 single point with independent-particle optics, 2 runs (20 atoms, 36 k-points): 49 s (1 k-point for the optics, 44 empty bands) and 14 min (104 empty bands) on 4 vCPUs (AMD EPYC).", "Together these used 75 vCPU-minutes."]}}